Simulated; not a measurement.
{"layers_of": "CH3O", "formula": "CH3O", "series": "Only the coverage changes.", "face": "IrSi(011)", "about": "Part of a network of reactions for the thermal atomic layer deposition of IrSi on itself. The slab was cut from the crystal at rev-vdW-DF2's lattice (a = 5.556, b = 3.295, c = 6.265 Å), and is 7.4 Å thick, with its lowest 50% of atoms held and Si outermost. In rev-vdW-DF2 it had the lowest surface energy, by only 1 to 3%, of 38 endings of 9 low-index faces that aren't polar, each in its smallest cell, at chemical potentials midway between those of the film's equilibria with its two neighbouring solids. In rev-vdW-DF2's tests of this slab with Cl, CO and an adatom, a finer k-mesh than the energies' moved an energy of adsorption by up to 0.03 eV (1.6%), and more held layers by 0.07 eV (4.1%), where the percentages are of those energies' mean size.", "method": "Plane-wave PAW DFT in our DFT code. rev-vdW-DF2 made the structures and vibrations, from starts that learned potentials proposed, and r²SCAN+rVV10, optB88-vdW and RPBE are single points on those structures. optB88-vdW is close kin to rev-vdW-DF2, so their agreement shows little. RPBE has no dispersion, so it binds large fragments too weakly, to the slab and to each other. A star marks what is adsorbed. Energies are electronic, with no zero-point energy unless they say so. PET-MAD ran with D3 dispersion. The slab is Ir48Si48, with its lowest 48 atoms held, in a cell of 1.57 nm² by 25 Å, with a dipole correction. Its k-mesh is 2×2 shifted for structures and 2×2 shifted for energies, which are extrapolated from a Gaussian smearing of 0.2 eV. Each energy had a search for lower electronic states. rev-vdW-DF2's also tested for a magnet, and the other methods have spin only where it found one. Each layer is the lowest that was found with every copy whole and touching the slab, and with no atom of the slab over about 1.8 Å from its site. It has to repeat with the cell, so an order that doesn't fit is missed. Copies may not come within bonding distance, of about 1.25 single bonds, except by metal, Si or B atoms, or as bare P. Nothing here tests a layer against breaking up, or against a compound of the film.", "known_errors": ["Against 9 binding energies of H, O and small molecules on Ru, Rh and Ir, derived from measurements, the mean absolute error was 0.33 eV (29% of the mean size) in rev-vdW-DF2, 0.49 (43%) in r²SCAN+rVV10, 0.33 (29%) in optB88-vdW and 0.29 (25%) in RPBE. In rev-vdW-DF2, all of them were too strong. RPBE's error is mostly that of NH₃ and two alkanes, which it binds too weakly or not at all. In rev-vdW-DF2, 7 differences between them of over 0.2 eV (0.61 on average) were 25% off, and 100% had the right sign. So rev-vdW-DF2 missed our pass mark (0.2 eV and 25%, with differences under 50% off and 85% right in sign). Trends between faces are barely tested. No measured case had a halogen, a precursor or a large ligand, or was on Mo or a compound.", "Against the 7 densest layers seen in vacuum on Ru and Rh, the mean absolute error was 0.10 of a layer (17% of the mean size) in rev-vdW-DF2, 0.14 (23%) in r²SCAN+rVV10, 0.10 (17%) in optB88-vdW and 0.08 (14%) in RPBE. Ours end where one more molecule binds by under 30 kT, partly at assumed temperatures, and Cl's and Br's were 56% and 31% too dense in rev-vdW-DF2, though slow sticking may limit the measured ones. Against 2 measured falls of binding with coverage on Ru, the mean absolute error was 0.18 eV (41% of the mean size) in rev-vdW-DF2, 0.15 (34%) in r²SCAN+rVV10, 0.18 (40%) in optB88-vdW and 0.07 (16%) in RPBE. So rev-vdW-DF2 met our pass mark (20% in the layers, and 0.2 eV and 50% in the falls). No measured case was of a large ligand, or on Mo or a compound.", "For 42 random fragments and faces, a search twice as long from another seed differed by 0.010 eV a copy on average over 216 counts (4% of their mean change with coverage), and 0.24 at worst, where no atom of the slab had moved by over 0.8 Å. Where one had, it was 0.037 eV a copy on average over 69 counts (11% of their mean change with coverage), and 0.23 at worst.", "In 54 random cases with no spin in the narrower cells, VASP's r²SCAN+rVV10 gave the changes in a copy's mean energy with coverage within 0.011 eV of this program's on average (2.4% of their mean size), and 0.05 eV at worst."], "search": "At each count the learned potential PET-MAD began 64 to 128 relaxations, of ordered and random arrangements and of changes to the lowest. Another learned potential also ranked the lowest, with short anneals. DFT relaxed up to 5 of each count, and a lower one may exist.", "reaction": "CH4(g) + H2O(g) → CH3O* + 1.5 H2(g)", "how_to_read": "A further copy's energy is the mean for those added since the row before. Structures have z from the clean slab's highest atom, and leave out H. Distances between copies leave out H. Only the last listed copy vibrates, with everything else still, and it needn't be a typical one.", "clean_face_in_rev-vdW-DF2": {"sides_Å": [[13.18, 0.0], [-5.57, 11.94]], "repeats_of_its_smallest_cell": 4, "work_function_eV": 4.95, "highest_atoms_Å": "Si 3.93 8.14 -1.54; Si -0.75 11.13 -1.54; Si 8.62 5.16 -1.54; Si 0.13 2.17 -1.54; Si 5.28 11.49 -1.54; Si 6.16 2.53 -1.54; Si -3.21 8.50 -1.54; Si 1.47 5.52 -1.54; Ir 6.87 0.32 -0.82; Ir 2.18 3.30 -0.82; Ir 5.99 9.27 -0.82; Ir -2.50 6.29 -0.82; Ir 1.63 7.85 -0.82; Ir -3.06 10.84 -0.82; Ir 6.31 4.87 -0.82; Ir 11.00 1.88 -0.82; Ir 7.51 11.87 -0.60; Ir 8.39 2.92 -0.60; Ir -0.98 8.88 -0.60; Ir 3.71 5.90 -0.60; Ir 3.34 10.33 -0.60; Ir 4.22 1.38 -0.60; Ir 8.02 7.35 -0.60; Ir -0.47 4.36 -0.60; Si 1.00 10.04 0.00; Si 1.89 1.09 0.00; Si 5.69 7.06 0.00; Si 10.38 4.07 0.00; Si 9.12 0.68 0.00; Si 4.43 3.66 0.00; Si 8.24 9.63 0.00; Si -0.25 6.65 0.00"}, "layers": [{"copies": 1, "per_nm²": 0.6, "each_further_copy_eV": {"rev-vdW-DF2": -0.21, "r²SCAN+rVV10": -0.28, "optB88-vdW": -0.3, "RPBE": 0.35, "range": "0.65 eV, 228% of their mean size (0.09 eV without RPBE)", "signs": "differ, but only by RPBE's"}, "in_rev-vdW-DF2": {"copies_by_their_bonds": {"O to 1 Si": 1}, "bonds_to_the_slab_Å": {"O–Si": "1.65"}, "mean_bader_charge_e": -0.79, "work_function_eV": 4.85, "largest_move_of_a_slab_atom_Å": 0.21, "the_last_copy's_wavenumbers_cm-1": "45 78 95 160 252 557 1040 1131 1150 1420 1436 1442 2908 2966 3018", "structure_Å": "C 8.27 8.55 2.73; O 8.44 9.65 1.84"}}, {"copies": 4, "per_nm²": 2.5, "each_further_copy_eV": {"rev-vdW-DF2": -0.22, "r²SCAN+rVV10": -0.26, "optB88-vdW": -0.35, "RPBE": 0.37, "range": "0.72 eV, 240% of their mean size (0.13 eV without RPBE)", "signs": "differ, but only by RPBE's"}, "mean_of_all_copies_eV": {"rev-vdW-DF2": -0.22, "r²SCAN+rVV10": -0.26, "optB88-vdW": -0.34, "RPBE": 0.37}, "in_rev-vdW-DF2": {"copies_by_their_bonds": {"O to 1 Si": 4}, "bonds_to_the_slab_Å": {"O–Si": "1.65 to 1.66"}, "to_the_nearest_other_copy_Å": "3.44 to 3.49", "mean_bader_charge_e": -0.79, "work_function_eV": 4.64, "largest_move_of_a_slab_atom_Å": 0.21, "the_last_copy's_wavenumbers_cm-1": "62 88 107 153 249 557 1032 1136 1155 1423 1438 1449 2913 2985 3016", "structure_Å": "C 0.23 5.49 2.65; O -0.04 6.62 1.81; C -4.52 8.43 2.64; O -4.72 9.59 1.83; C 9.38 3.60 2.70; O 10.32 4.22 1.83; C 0.65 1.04 2.66; O 1.76 1.33 1.81"}}, {"copies": 6, "per_nm²": 3.8, "each_further_copy_eV": {"rev-vdW-DF2": -0.23, "r²SCAN+rVV10": -0.24, "optB88-vdW": -0.37, "RPBE": 0.41, "range": "0.78 eV, 250% of their mean size (0.14 eV without RPBE)", "signs": "differ, but only by RPBE's"}, "mean_of_all_copies_eV": {"rev-vdW-DF2": -0.22, "r²SCAN+rVV10": -0.26, "optB88-vdW": -0.35, "RPBE": 0.38}, "in_rev-vdW-DF2": {"copies_by_their_bonds": {"O to 1 Si": 6}, "bonds_to_the_slab_Å": {"O–Si": "1.65 to 1.66"}, "to_the_nearest_other_copy_Å": "3.41 to 3.49", "mean_bader_charge_e": -0.79, "work_function_eV": 4.54, "largest_move_of_a_slab_atom_Å": 0.22, "the_last_copy's_wavenumbers_cm-1": "72 92 105 152 251 557 1028 1135 1155 1423 1437 1449 2913 2981 3013", "structure_Å": "C 0.70 0.99 2.67; O 1.82 1.26 1.81; C 4.41 6.99 2.65; O 5.55 7.24 1.83; C 4.87 2.51 2.66; O 4.60 3.64 1.82; C -4.49 8.47 2.66; O -4.70 9.61 1.82; C 0.13 5.46 2.63; O -0.06 6.62 1.82; C -0.28 10.01 2.62; O 0.87 10.24 1.80"}}, {"copies": 8, "per_nm²": 5.1, "each_further_copy_eV": {"rev-vdW-DF2": -0.22, "r²SCAN+rVV10": -0.26, "optB88-vdW": -0.36, "RPBE": 0.47, "range": "0.83 eV, 253% of their mean size (0.14 eV without RPBE)", "signs": "differ, but only by RPBE's"}, "mean_of_all_copies_eV": {"rev-vdW-DF2": -0.22, "r²SCAN+rVV10": -0.26, "optB88-vdW": -0.35, "RPBE": 0.4}, "in_rev-vdW-DF2": {"copies_by_their_bonds": {"O to 1 Si": 8}, "bonds_to_the_slab_Å": {"O–Si": "1.65 to 1.66"}, "to_the_nearest_other_copy_Å": "3.48 to 3.49", "mean_bader_charge_e": -0.79, "work_function_eV": 4.55, "largest_move_of_a_slab_atom_Å": 0.2, "the_last_copy's_wavenumbers_cm-1": "72 86 106 151 245 551 1029 1133 1153 1422 1434 1444 2910 2982 3012", "structure_Å": "C 1.33 2.20 2.58; O 1.69 1.05 1.82; C 5.13 8.18 2.58; O 5.50 7.02 1.82; C 5.68 3.63 2.58; O 4.48 3.47 1.82; C -3.69 9.59 2.58; O -4.89 9.44 1.82; C 1.00 6.60 2.57; O -0.21 6.46 1.82; C 9.81 5.18 2.58; O 10.19 4.03 1.82; C 0.44 11.15 2.58; O 0.82 10.00 1.82; C 4.80 12.57 2.57; O 3.59 12.44 1.82"}}, {"copies": 10, "per_nm²": 6.4, "mean_of_all_copies_eV": {"rev-vdW-DF2": 0.03, "r²SCAN+rVV10": -0.01, "optB88-vdW": -0.1, "RPBE": 0.75}, "in_rev-vdW-DF2": {"copies_by_their_bonds": {"O to 1 Si": 8, "O to 1 Ir and 1 Si": 2}, "bonds_to_the_slab_Å": {"O–Ir": "2.12 to 2.19", "O–Si": "1.66 to 1.77"}, "to_the_nearest_other_copy_Å": "2.53 to 3.38", "mean_bader_charge_e": -0.78, "work_function_eV": 4.13, "largest_move_of_a_slab_atom_Å": 1.02, "the_last_copy_is_bonded": "O to 1 Si", "the_last_copy's_wavenumbers_cm-1": "73 93 136 165 262 549 1035 1137 1153 1420 1431 1446 2903 2972 2998", "structure_Å": "C 9.31 3.74 2.74; O 10.26 4.21 1.79; C 0.60 1.27 2.62; O 1.76 1.23 1.77; C 8.50 7.20 2.27; O 8.22 7.99 1.09; C 0.22 5.37 2.57; O -0.14 6.51 1.79; C 8.52 0.12 2.88; O 9.26 0.71 1.82; C -2.89 9.86 2.08; O -3.84 10.26 1.08; C 0.68 9.28 2.88; O 0.80 10.19 1.80; C 5.79 10.21 2.78; O 7.15 10.07 2.37; C 4.83 2.46 2.62; O 4.54 3.60 1.80; C 4.36 6.88 2.60; O 5.53 7.08 1.81"}}, {"copies": 12, "per_nm²": 7.6, "mean_of_all_copies_eV": {"rev-vdW-DF2": 0.22, "r²SCAN+rVV10": 0.19, "optB88-vdW": 0.09, "RPBE": 1.03}, "in_rev-vdW-DF2": {"copies_by_their_bonds": {"O to 1 Si": 9, "O to 1 Ir and 1 Si": 3}, "bonds_to_the_slab_Å": {"O–Ir": "2.17 to 2.20", "O–Si": "1.65 to 1.77"}, "to_the_nearest_other_copy_Å": "2.50 to 3.25", "mean_bader_charge_e": -0.78, "work_function_eV": 3.89, "largest_move_of_a_slab_atom_Å": 1.44, "the_last_copy_is_bonded": "O to 1 Si", "the_last_copy's_wavenumbers_cm-1": "111 127 148 197 287 535 1062 1138 1165 1421 1436 1440 2902 2964 2987", "structure_Å": "C 10.79 1.72 3.64; O 10.78 0.76 2.60; C 4.49 1.65 2.37; O 4.73 2.16 1.03; C 9.01 4.55 2.48; O 10.22 4.19 1.82; C 7.32 9.95 3.17; O 7.82 10.46 1.95; C 3.94 10.16 2.21; O 3.88 11.11 1.11; C 7.60 1.11 2.41; O 8.55 1.64 1.47; C -0.41 9.83 2.63; O 0.72 10.07 1.80; C 9.53 7.86 1.89; O 8.36 8.07 1.07; C 6.00 6.28 2.84; O 5.49 7.13 1.82; C -0.53 5.77 2.85; O -0.24 6.67 1.79; C 0.64 1.72 2.47; O 1.71 1.13 1.74; C 2.77 5.17 2.38; O 3.79 4.25 2.02"}}, {"copies": 14, "per_nm²": 8.9, "mean_of_all_copies_eV": {"rev-vdW-DF2": 0.37, "r²SCAN+rVV10": 0.33, "optB88-vdW": 0.23, "RPBE": 1.23}, "in_rev-vdW-DF2": {"copies_by_their_bonds": {"O to 1 Si": 8, "O to 1 Ir and 1 Si": 6}, "bonds_to_the_slab_Å": {"O–Ir": "2.16 to 2.35", "O–Si": "1.66 to 1.78"}, "to_the_nearest_other_copy_Å": "2.57 to 3.13", "mean_bader_charge_e": -0.78, "work_function_eV": 3.41, "largest_move_of_a_slab_atom_Å": 1.37, "the_last_copy_is_bonded": "O to 1 Si", "the_last_copy's_wavenumbers_cm-1": "128 165 193 226 257 506 1074 1139 1159 1425 1443 1462 2909 2970 3003", "structure_Å": "C 0.56 5.47 2.32; O -0.28 6.45 1.73; C 10.27 0.95 3.88; O 10.66 1.25 2.55; C 6.19 6.18 2.77; O 5.58 7.06 1.83; C 7.75 2.21 2.49; O 8.28 1.55 1.34; C 9.31 7.37 1.89; O 8.31 7.93 1.02; C 0.51 1.45 2.47; O 1.72 1.14 1.78; C -1.57 9.82 2.16; O -0.59 9.53 1.15; C 4.79 10.39 2.07; O 3.96 11.19 1.20; C 3.29 4.06 3.17; O 3.95 4.43 1.97; C 7.69 9.78 3.28; O 8.06 10.30 2.01; C 4.67 1.45 2.29; O 4.61 2.07 1.00; C 2.30 8.20 2.01; O 1.88 8.90 0.81; C 1.06 10.51 3.76; O 1.26 10.96 2.43; C 10.71 4.41 2.92; O 9.94 4.09 1.77"}}, {"copies": 16, "per_nm²": 10.2, "mean_of_all_copies_eV": {"rev-vdW-DF2": 0.52, "r²SCAN+rVV10": 0.48, "optB88-vdW": 0.38, "RPBE": 1.44}, "in_rev-vdW-DF2": {"copies_by_their_bonds": {"O to 1 Si": 10, "O to 1 Ir and 1 Si": 6}, "bonds_to_the_slab_Å": {"O–Ir": "2.14 to 2.27", "O–Si": "1.66 to 1.79"}, "to_the_nearest_other_copy_Å": "2.56 to 2.98", "mean_bader_charge_e": -0.77, "work_function_eV": 3.16, "largest_move_of_a_slab_atom_Å": 1.44, "the_last_copy_is_bonded": "O to 1 Si", "the_last_copy's_wavenumbers_cm-1": "133 171 211 231 299 497 1085 1145 1161 1425 1441 1472 2902 2956 3007", "structure_Å": "C 0.63 5.66 2.52; O -0.28 6.46 1.78; C 10.99 0.88 3.82; O 10.98 1.16 2.44; C 6.98 5.25 1.95; O 6.49 5.75 0.70; C 8.19 2.06 2.96; O 8.48 1.64 1.63; C 9.45 7.42 1.83; O 8.34 7.88 1.04; C 0.46 2.47 1.80; O 1.61 2.17 0.99; C -1.42 9.57 2.30; O -0.61 9.59 1.12; C 4.67 7.01 3.31; O 5.13 7.51 2.08; C 4.55 10.43 2.15; O 3.95 11.25 1.13; C 3.48 3.83 3.12; O 3.96 4.41 1.91; C 7.51 9.46 3.29; O 7.76 10.16 2.08; C -3.59 12.14 3.32; O -3.19 11.88 2.00; C 5.26 1.58 1.94; O 4.33 2.05 0.97; C 2.07 8.27 2.03; O 1.87 9.01 0.81; C 1.13 10.71 3.79; O 1.24 11.03 2.43; C 10.74 4.43 2.90; O 9.99 4.01 1.78"}}, {"copies": 17, "per_nm²": 10.8, "mean_of_all_copies_eV": {"rev-vdW-DF2": 0.66, "r²SCAN+rVV10": 0.61, "optB88-vdW": 0.51, "RPBE": 1.61}, "in_rev-vdW-DF2": {"copies_by_their_bonds": {"O to 1 Si": 12, "O to 1 Ir and 1 Si": 5}, "bonds_to_the_slab_Å": {"O–Ir": "2.14 to 2.22", "O–Si": "1.67 to 1.79"}, "to_the_nearest_other_copy_Å": "2.52 to 2.80", "mean_bader_charge_e": -0.78, "work_function_eV": 3.2, "largest_move_of_a_slab_atom_Å": 1.46, "the_last_copy_is_bonded": "O to 1 Si", "the_last_copy's_wavenumbers_cm-1": "202 207 275 332 440 501 1009 1138 1179 1398 1439 1477 2975 3071 3188", "structure_Å": "C 0.57 1.31 3.25; O 0.83 1.83 1.96; C 3.62 3.78 3.16; O 4.03 4.35 1.93; C 10.74 0.44 3.85; O 10.99 0.70 2.49; C -1.39 6.64 3.19; O -0.91 7.19 1.98; C 5.57 1.84 1.88; O 4.43 2.01 1.03; C 11.34 3.52 2.69; O 10.34 4.08 1.83; C 7.60 9.54 3.27; O 7.85 10.22 2.05; C 4.42 10.19 2.02; O 3.89 11.12 1.06; C -0.92 9.65 2.94; O -0.57 9.91 1.59; C 2.04 8.13 2.11; O 1.81 8.98 0.97; C 8.32 2.15 2.97; O 8.63 1.64 1.68; C 4.75 6.96 3.31; O 5.18 7.43 2.06; C 1.53 10.98 3.94; O 1.56 11.14 2.54; C 7.09 5.31 1.87; O 6.49 5.71 0.63; C 9.41 7.63 1.77; O 8.23 7.92 1.01; C 1.03 4.88 1.80; O -0.16 4.99 1.00; C 2.99 -0.07 2.16; O 2.45 0.03 0.84"}}, {"copies": 20, "per_nm²": 12.7, "mean_of_all_copies_eV": {"rev-vdW-DF2": 0.99, "r²SCAN+rVV10": 0.97, "optB88-vdW": 0.83, "RPBE": 2.03}, "in_rev-vdW-DF2": {"copies_by_their_bonds": {"O to 1 Si": 12, "O to 1 Ir and 1 Si": 7, "O to 2 Ir": 1}, "bonds_to_the_slab_Å": {"O–Ir": "2.06 to 2.35", "O–Si": "1.66 to 1.75"}, "to_the_nearest_other_copy_Å": "2.47 to 2.68", "mean_bader_charge_e": -0.76, "work_function_eV": 3.02, "largest_move_of_a_slab_atom_Å": 1.74, "the_last_copy_is_bonded": "O to 1 Ir and 1 Si", "the_last_copy's_wavenumbers_cm-1": "248 268 348 376 507 532 1028 1151 1169 1394 1438 1467 2944 3118 3159", "structure_Å": "C 3.91 3.42 3.47; O 3.56 3.00 2.17; C 6.49 6.96 3.47; O 6.10 6.27 2.30; C 5.63 0.60 2.15; O 5.70 -0.35 1.08; C 9.16 3.94 3.88; O 9.09 3.44 2.57; C 8.48 5.95 1.50; O 9.72 5.43 1.01; C 3.64 6.46 4.01; O 3.61 6.34 2.60; C 8.72 0.87 3.39; O 8.35 0.36 2.14; C 2.93 -0.12 2.43; O 2.81 0.46 1.13; C 1.24 4.39 2.15; O 0.77 3.76 0.98; C 11.73 3.26 2.52; O 11.28 3.49 1.18; C 4.42 9.10 1.99; O 4.95 8.21 1.03; C 1.13 7.28 2.64; O 1.00 6.91 1.26; C 1.97 10.05 3.25; O 1.71 9.71 1.90; C -0.88 9.96 4.17; O -0.65 9.71 2.81; C 11.19 0.07 1.80; O 10.45 0.98 1.00; C -3.21 8.71 1.82; O -3.75 9.79 1.06; C -1.74 6.70 3.42; O -1.32 6.38 2.14; C 0.91 1.49 3.56; O 0.65 1.32 2.18; C 7.49 10.09 3.16; O 7.17 9.35 2.00; C 6.49 3.43 2.04; O 5.63 4.02 1.08"}}], "denser_layers": "With 21 copies PET-MAD's relaxations left no such layer: one of the slab's atoms left its site (23 starts); two copies came within bonding distance (7 starts); a copy broke up (2 starts). DFT didn't try that count. So the last row is where the search ended, and a real layer may saturate before or after it.", "lower_structures": ["In rev-vdW-DF2, with 17 in the cell, a start in which one of the slab's atoms left its site ended 0.47 eV a cell lower, so that layer is at best metastable."], "whether_the_methods_agree_on_further_copies": {"margin_eV": 0.05, "on_each_member's_sign": {"agree": 0, "disagree": 4}, "on_each_pair's_order": {"agree": 0, "disagree": 2, "too_close_to_tell": 4}}, "doubts": ["Some of these results are doubtful; see the notes after them."], "notes_on_the_results": {"doubts": ["With 10, 12, 14, 16, 17, 20 in the cell, atoms of the slab move by up to 1.7 Å, which the listed structures don't show. So those energies include a lifting of atoms or a rebuilding of the face, which wasn't searched for itself. They can lie several eV a cell above the lowest, so no further copy's energy is listed between such a row and the next."]}, "run_times": ["a search for a fragment's layers with the learned potential PET-MAD (216 atoms): 11,596 s on 16 vCPUs (AMD EPYC).", "anneals by molecular dynamics, and relaxations with a learned potential, and not DFT, 10 runs (101 to 196 atoms): 125 to 154 s each on one shared H100.", "relaxations with a learned potential, and not DFT, 10 runs (101 to 196 atoms): 1 to 16 s each on one shared H100.", "rev-vdW-DF2 relaxation of a slab in our DFT code, 41 runs (96 to 196 atoms): 55 to 785 s each on 16 vCPUs (AMD EPYC).", "rev-vdW-DF2 single point on a slab in our DFT code, with a search for lower electronic states, 12 runs (96 to 196 atoms): 29 to 797 s each on 16 vCPUs (AMD EPYC, Intel Xeon).", "r²SCAN+rVV10 single point on a slab in our DFT code, with a search for lower electronic states, 11 runs (96 to 196 atoms): 116 to 440 s each on 16 vCPUs (AMD EPYC, Intel Xeon).", "optB88-vdW single point on a slab in our DFT code, with a search for lower electronic states, 11 runs (96 to 196 atoms): 31 to 121 s each on 16 vCPUs (AMD EPYC, Intel Xeon).", "RPBE single point on a slab in our DFT code, with a search for lower electronic states, 11 runs (96 to 196 atoms): 21 to 90 s each on 16 vCPUs (AMD EPYC, Intel Xeon).", "rev-vdW-DF2 force constants of an adsorbate by finite differences in our DFT code, 10 runs (101 to 196 atoms): 873 to 1,966 s each on 16 vCPUs (AMD EPYC, Intel Xeon)."]}